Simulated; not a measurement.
{"formula": "Zn2TiO4", "space_group": "P4_322", "property": "core-level shift in X-ray photoemission", "of": {"line": "Zn 2p", "reference": "zinc, in space group 194"}, "method": {"name": "r²SCAN without spin–orbit coupling, with a core electron taken out of one atom in a supercell of 56 atoms, and the valence electrons relaxed (ΔSCF). Our own script subtracts the reference crystal's result", "program": "VASP 6.6.1, with our DFT code and pydefect 0.10.1 for a charged supercell's images", "known_error": "In our tests on 16 lines of oxides with a gap, 11 shifts were 0.4 to 1.5 eV above the measured ones, by 1.1 on average, and the others, which were Ti's and those of the narrow-gap Bi₂O₂Se, were up to 0.8 below them."}, "notes": ["The hole leaves the supercell charged. The screening part includes a correction of +0.50 eV for its periodic images, with the electrons' permittivity of 4.8 to 4.9 that our DFT code gives in r²SCAN.", "Counted from the valence band's top, as the known error's measurements of such crystals are too, a shift tells as much of that top as of the atom's charge. Counted from the Fermi level, as most spectra are, the line would lie higher by up to that top's real distance from the conduction band. The top is r²SCAN's, whose error differs between kinds of state, so a small shift between two crystals with unlike tops may be the functional's.", "The sites of Zn are numbered as the structure lists them, and a value without a site is the mean over its atoms.", "A positive shift is a higher binding energy than the reference's. The initial-state part is from the level's depth in the ground state, and the screening part is positive where the hole is screened less well than in the reference. Satellites, vibrations and surfaces are left out.", "The level's depth is from the crystal's own cell, and the screening part from two runs of the supercell with the same settings, with the hole and without. There the hole's atom is a species of its own, and the others may have softer PAW files.", "The reference was calculated at its measured structure.", "The remaining notes are on the crystal's structure and ground state.", "The gap in r²SCAN is typically 20 to 30% too narrow, by our tests."], "values": {"binding_energy_from_the_valence_band_top_eV": 1019.54, "binding_energy_shift_eV": -2.26, "initial_state_part_eV": -4.22, "screening_part_eV": 1.96, "binding_energy_from_the_valence_band_top_by_site_eV": {"Zn1": 1019.48, "Zn2": 1019.61}, "binding_energy_shift_by_site_eV": {"Zn1": -2.32, "Zn2": -2.19}, "initial_state_part_by_site_eV": {"Zn1": -4.37, "Zn2": -4.07}, "screening_part_by_site_eV": {"Zn1": 2.05, "Zn2": 1.88}, "counted_from": "the valence band's top", "reference_counted_from": "the Fermi level"}, "structure": {"cell": {"a": 6, "c": 8.38}, "sites": [["Zn", "4a", 0, 0.2432, 0], ["Zn", "4c", 0.2533, 0.2533, 0.625], ["Ti", "4b", 0.5, 0.2377, 0], ["O", "8d", 0.0244, 0.2647, 0.2502], ["O", "8d", 0.2651, 0.4845, 0.0168]], "relaxed_in": "r²SCAN", "starting_structure": "a measured one from the Crystallography Open Database"}, "ground_state": {"method": "r²SCAN", "program": "our DFT code", "energy_above_hull_meV_per_atom": 12, "magnetic_order": "none"}, "run_times": {"this_property": ["Our DFT code, r²SCAN DFPT permittivity and Born charges with their ground state (28 atoms, 64 k-points, 64-point k-mesh for the field's response in a reduced basis): 2.9 min on 16 vCPUs (AMD EPYC).", "pydefect, image-charge correction: 2 s on 4 vCPUs (Intel Xeon).", "Its runs, timed or not, include those on its reference."]}}